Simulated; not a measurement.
{"formula": "CaMg3GeN4", "space_group": "I4_1/a", "property": "refractive index and optical absorption", "method": {"name": "r²SCAN by independent particles, moved to HSE06's gap, without excitons, local fields, phonons or spin–orbit coupling", "program": "dft", "known_error": "In our tests on 54 crystals with direct gaps over 1.2 eV, it missed the refractive index measured below the gap by 3% on average, while Abbe numbers were about a quarter too high, and absorption near the edge was often only half the measured."}, "notes": ["The onsets share the error of HSE06's gap. In our tests on 150 semiconductors to which it gave 1 to 4 eV, HSE06 missed the measured gap by 0.3 eV on average, and was up to about 1 eV too narrow in ionic ones.", "The remaining notes are on the crystal's structure and ground state.", "The gap in r²SCAN is typically 20 to 30% too narrow, by our tests."], "structure": {"origin_choice": 2, "cell": {"a": 11.632, "c": 13.499}, "sites": [["Ca", "16f", 0.2309, 0.0108, 0.4041], ["Mg", "16f", 0.003, 0.1069, 0.3182], ["Mg", "16f", 0.0184, 0.089, 0.0604], ["Mg", "16f", 0.0276, 0.0923, 0.5611], ["Ge", "16f", 0.0348, 0.0749, 0.8056], ["N", "16f", 0.0535, 0.4047, 0.9205], ["N", "16f", 0.0622, 0.4264, 0.6943], ["N", "16f", 0.0858, 0.4214, 0.1842], ["N", "16f", 0.0923, 0.4211, 0.4486]], "relaxed_in": "r²SCAN", "starting_structure": "a guess, made by putting other elements into another crystal's structure, and relaxing or resizing it with learned potentials"}, "values": {"refractive_index_at_long_wavelengths": 2.15, "electronic_permittivity": 4.64, "refractive_index_at_589_nm": 2.24, "refractive_index_at_589_nm_by_polarisation": {"across c": 2.26, "along c": 2.19}, "birefringence_at_long_wavelengths": 0.052, "birefringence_at_589_nm": 0.066, "abbe_number": 19, "onset_of_direct_absorption_at_1_per_μm_eV": 3.51, "onset_above_band_gap_eV": 0.11, "onset_of_direct_absorption_at_10_per_μm_eV": 4.34, "direct_absorption_at_589_nm_per_μm": 0, "efficiency_of_an_ideal_solar_cell_0.5_μm_thick_by_direct_absorption_percent": 1.1}, "ground_state": {"method": "r²SCAN", "program": "dft", "energy_above_hull_meV_per_atom": 0, "magnetic_order": "none"}, "notes_on_the_results": {"notes": ["Every transition is moved up by 0.62 eV, which makes the least direct gap 3.49 eV, as in HSE06. The band gap in HSE06 is 3.40 eV, and without phonons nothing is absorbed between the two.", "The transition across r²SCAN's least direct gap, at Γ, is allowed: its Kane energy 2|p|²/m is 5.69 eV, as a mean over polarisations (8.5 across c and 0.00 along c). That is summed over the 3 transitions within about 0.03 eV of the lowest.", "Some polarisation reaches 1 per μm at 3.50 eV, and at 3.69 eV all of them do, a spread of 0.19 eV. By axis, it is first reached at 3.50 eV across c and 3.69 eV along c.", "Up to 10 eV, the mean ε₂, smoothed by 0.1 eV, has a peak of 5.9 at 5.8 eV."]}, "run_times": {"this_property": ["HSE06 single point with band energies (72 atoms, 2×2×2 k-mesh, bands at 2 k-points): 48 s on 32 vCPUs (AMD EPYC).", "r²SCAN single point with independent-particle optics (72 atoms, 3×3×3 k-mesh, 537 bands, k·p interpolation between the k-points): 85 s on 16 vCPUs (Intel Xeon).", "r²SCAN single point with independent-particle optics (72 atoms, 3×3×3 k-mesh, 1 k-point for the optics, 148 empty bands): 46 s on 16 vCPUs (Intel Xeon).", "Together these used 61 vCPU-minutes."]}}